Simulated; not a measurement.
{"formula": "GdHS", "space_group": "P-6m2", "property": "magnetic ordering temperature, exchange couplings and magnons", "method": {"name": "r²SCAN fit to collinear orders' energies, with a classical Monte Carlo", "program": "The DFT code and UppASD 6.0.2", "known_error": "Our tests had too few crystals with such spins to give its error."}, "notes": ["These values belong to the calculated collinear order, which may well not be the real one, and another order would have others.", "The couplings are from the energies of collinear orders, with the relaxed crystal held. 20 runs were made, in cells of up to 12 atoms. The k-meshes have 48 to 108 points.", "The model leaves out anisotropy, which can hold a collinear order against a small gain.", "The Curie–Weiss temperature is much rougher than an ordering temperature, and can have the wrong sign where couplings compete.", "A coupling's neighbours are the number of such pairs that an atom of its first site has, on average.", "With the same couplings, quantum spins S would have mean-field and Curie–Weiss temperatures (S + 1)/S times as large as these classical ones.", "The model leaves out the spins' dipolar energy, which matters where they order at a few kelvin.", "The remaining notes are on the crystal's structure and ground state.", "The gap in r²SCAN is typically 20 to 30% too narrow, by our tests.", "r²SCAN can choose the wrong magnetic order, or give one to a crystal that really has none."], "caution": "Some of these results are doubtful; see the notes after them.", "structure": {"cell": {"a": 3.792, "c": 3.784}, "sites": [["Gd", "1a", 0, 0, 0], ["H", "1c", "1/3", "2/3", 0], ["S", "1f", "2/3", "1/3", 0.5]], "relaxed_in": "r²SCAN", "starting_structure": "a calculated one from the Open Quantum Materials Database"}, "values": {"neel_temperature_K": null, "mean_field_temperature_K": null, "curie_weiss_temperature_K": -22, "model_keeps_the_order": false, "magnon_bandwidth_meV": null, "mean_spins_with_what_they_induce_μB": {"Gd": 7.0}, "chief_couplings": [{"pair": "Gd–Gd", "distance_Å": 3.79, "neighbours": 6, "spins": "67% opposed", "J_meV": -0.73}, {"pair": "Gd–Gd", "distance_Å": 3.79, "neighbours": 2, "spins": "parallel", "J_meV": 0.08}, {"pair": "Gd–Gd", "distance_Å": 5.36, "neighbours": 12, "spins": "67% opposed", "J_meV": -0.03}, {"pair": "Gd–Gd", "distance_Å": 7.58, "neighbours": 12, "spins": "67% opposed", "J_meV": -0.11}, {"pair": "Gd–Gd", "distance_Å": 7.58, "neighbours": 6, "spins": "parallel", "J_meV": 0.03}]}, "ground_state": {"method": "r²SCAN", "program": "dft", "energy_above_hull_meV_per_atom": 0, "magnetic_order": "antiferromagnetic"}, "notes_on_the_results": {"notes": ["They are fitted to E = −Σ J e·e over pairs of unit vectors, so a positive J favours parallel spins. There are 7 couplings, out to 7.6 Å, which take in those of longer bonds. Of the couplings, 2 are too small to tell from none, and taken as none. The fit misses the energies by 0.05 meV per spin, where those energies span 4.1 meV per spin. So large a misfit could hide weak couplings that matter, so the results are rough.", "All of one atom's couplings add up to: Gd +2.37 meV. In such a sum each counts as positive where it favours this order. In the model, parallel spins lie 4.0 meV per spin above this order, with the structure held.", "Cooled in UppASD, the model ends in a spiral or canted state, 0.37 meV per spin below this order. That gain is 23.7% of the cooled state's energy. In that state the Gd–Gd pairs at 3.79 Å that are parallel in this order have a mean cosine of −0.75, and the Gd–Gd pairs at 3.79 Å that are opposed in this order have a mean cosine of −0.50.", "In a classical Monte Carlo (UppASD) the cooled state orders at 7.8 K, against 12 K in mean field. Since that state isn't the collinear order that was calculated, neither of its temperatures is given as a value."]}, "run_times": {"this_property": ["r²SCAN single point, 20 runs (spin-polarised): from 4 s (6 atoms, 108 k-points) to 21 s (12 atoms, 48 k-points) on 4 vCPUs, summing to 3.8 min.", "UppASD, classical Heisenberg Monte Carlo temperature scan with the model's ground state (2 spins and 38 couplings per cell, supercells of some thousands of spins): 30 s on 16 vCPUs (AMD EPYC).", "Together these used 23 vCPU-minutes."]}}